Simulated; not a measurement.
{"formula": "IrF3", "space_group": "R-3c", "property": "band gap", "method": {"name": "HSE06, without phonons or spin–orbit coupling, but for the values that name the coupling", "program": "dft", "known_error": "We have no test on such crystals, and in our tests on nine compounds of Pd, Pt or Ir without moments, none an oxide, fluoride or chloride, HSE06 missed the measured gap by 0.3 eV on average, either way."}, "notes": ["If this gap lies between the filled and the empty d levels of Ir, excitations within that shell can absorb light far below it.", "The change that spin–orbit coupling makes to the gap is from HSE06 made self-consistent with it.", "Coordinates of k are in the reciprocal axes of the conventional cell."], "structure": {"cell": {"a": 4.942, "c": 13.718}, "sites": [["Ir", "6b", 0, 0, 0], ["F", "18e", 0.3302, 0, 0.25]], "relaxed_in": "r²SCAN", "starting_structure": "a measured one from the Crystallography Open Database"}, "values": {"band_gap_eV": 3.23, "gap_type": "indirect", "valence_top_at": "Γ", "conduction_bottom_at": "zone-boundary point k = (0, 0.5, 1)", "least_direct_gap_eV": 3.35, "least_direct_gap_at": "Γ", "band_gap_with_spin_orbit_eV": 3.11, "least_direct_gap_with_spin_orbit_eV": 3.18}, "ground_state": {"method": "r²SCAN", "program": "dft", "energy_above_hull_meV_per_atom": 0, "band_gap_eV": 1.66, "band_gap_with_spin_orbit_eV": 1.58, "magnetic_order": "none"}, "run_times": {"this_property": ["HSE06 single point with band energies, 2 runs (8 atoms, bands at 1 k-point): 9 s (50 k-points) and 14 s (100 k-points) on 16 vCPUs (AMD EPYC).", "HSE06+SOC single point with band energies (8 atoms, 50 k-points, bands at 1 k-point): 40 s on 16 vCPUs (AMD EPYC).", "Together these used 17 vCPU-minutes."]}}